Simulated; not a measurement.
{"material": "amorphous Al₄₅Ti₂₁Zr₂₁Hf₁₃ oxide", "family": "amorphous high-κ oxides", "design": {"base": "Al", "second": "Zr", "second_percent": 21, "third": "Hf", "third_percent": 13, "fourth": "Ti", "fourth_percent": 21, "nitrogen": 0}, "nominal_atomic_percent": {"Al": 16.22, "Hf": 4.68, "O": 63.96, "Ti": 7.57, "Zr": 7.57}, "method": "One cell of this glass, which learned potentials quenched from the melt and DFT then relaxed. One cell's values scatter about the glass's. Springs kept the hot anions from pairing. So fast a quench leaves more disorder than a real glass has, and the composition may really crystallise or unmix. VASP then calculated the cells in r²SCAN+rVV10 at one k-point, without spin. A cell counts as relaxed if no force is over 0.15 eV/Å. A learned potential proposes how the ions follow a strain or a field, and directions in which it slides are pinned. That can leave one cell's modulus a fifth too high. The moduli are Voigt's averages, an upper bound. Neighbours are counted within 1.32 times the cation's usual distance to its three nearest anions, and their means are over the cations. The mean bond length averages each kind of bond's median. The formation energy is from the elements' crystals and molecules, whose runs had their own cutoff and k-meshes, with no correction. The electrons' responses are plain r²SCAN's. The spectrum is of independent electrons on a finer mesh, with the empty bands raised by HSE06's shift. Tauc's line is fitted where α is 30,000 to 200,000 per cm, and no gap is given where it ends well below the cells' lowest transitions. The index is at 633 nm, from ε∞ in a finite field, with that spectrum's dispersion.", "check_against_measurements": {"summary": "Against measurements on dense films and bulk glasses of oxides and oxynitrides, this method's mean error, and its root-mean-square error in a change, were: density 1% low and 5% (45 cases); Young's modulus 18% low and 21% (29 cases); index 1% high and 3% (34 cases); dielectric constant κ 3% low and 37% (76 cases); Tauc gap 13% low and 23% (31 cases, and 1 with no value). Over amorphous materials of all sorts, they were 1% high and 2% for 50 bond lengths, and 1% high and 13% for 53 coordination numbers. No formation energy or thermal conductivity was compared.", "properties": {"density": {"bar": "met", "least_change_taken_as_resolved": "12%"}, "Young's modulus": {"bar": "missed, with an error in a change of 21% (23% among films), against a bar of 11% and 64% for predicting no change", "least_change_taken_as_resolved": "26%"}, "refractive index": {"bar": "missed, with an error in a change of 4.1% among films, against a bar of 3.5% and 19% for predicting no change", "least_change_taken_as_resolved": "7%"}, "dielectric constant κ": {"bar": "missed, with an error in a change of 37% (45% among films), against a bar of 15% and 90% for predicting no change", "least_change_taken_as_resolved": "57%"}, "Tauc gap": {"bar": "missed, with an error in a change of 23%, against a bar of 9% and 39% for predicting no change", "least_change_taken_as_resolved": "26%"}, "mean bond length": {"bar": "missed, with an error in a change of 2.7% among films, against a bar of 2% and 22% for predicting no change", "least_change_taken_as_resolved": "4%"}, "mean coordination number": {"bar": "missed, with an error in a change of 13% (15% among films), against a bar of 10% and 69% for predicting no change", "least_change_taken_as_resolved": "17%"}}}, "atoms_in_the_cell": {"Al": 16, "Hf": 4, "O": 62, "Ti": 8, "Zr": 7}, "density_g_per_cm3": 4.938, "youngs_modulus_gpa": 175.415, "mean_coordination": 5.657, "mean_bond_length_angstrom": 1.967, "formation_energy_ev_per_atom": -3.408, "static_dielectric_constant": 18.017, "refractive_index": 2.059, "tauc_gap_ev": 4.146, "bulk_modulus_gpa": 151.114, "shear_modulus_gpa": 67.13, "electronic_dielectric_constant": 4.093, "hse06_gap_between_levels_at_gamma_ev": 4.15, "failures": [], "structure_from_the_learned_potential": {"cubic_cell_side_angstrom": 10.216, "positions_angstrom": {"Al": [[6.34, 0.964, 4.146], [9.263, 9.16, 6.819], [8.972, 6.321, 9.63], [9.943, 1.929, 6.081], [4.323, 7.33, 2.151], [3.691, 8.05, 9.765], [9.513, 4.335, 7.722], [6.984, 2.959, 1.784], [4.027, 2.221, 2.156], [1.64, 9.985, 8.197], [5.207, 0.96, 6.975], [0.926, 3.894, 0.372], [4.778, 4.472, 3.572], [5.342, 2.352, 9.409], [7.913, 6.429, 5.564], [7.216, 3.424, 5.934]], "Hf": [[9.787, 9.044, 4.046], [5.27, 9.947, 1.176], [1.691, 6.927, 7.601], [8.225, 1.476, 9.037]], "O": [[8.428, 3.871, 2.195], [1.088, 1.137, 7.196], [2.926, 2.689, 5.917], [2.898, 4.952, 7.729], [8.329, 4.955, 6.388], [5.923, 8.283, 2.02], [0.61, 2.591, 1.495], [6.179, 6.943, 5.764], [0.26, 5.461, 0.932], [5.809, 9.314, 7.128], [0.574, 8.701, 7.508], [4.098, 2.033, 8.085], [8.9, 7.896, 5.655], [5.878, 4.325, 4.957], [9.671, 0.763, 0.047], [1.989, 0.906, 9.577], [8.345, 9.778, 8.139], [2.665, 3.883, 10.216], [6.314, 1.219, 8.398], [8.111, 6.077, 3.829], [1.255, 6.146, 5.686], [6.139, 4.197, 7.353], [1.588, 9.262, 4.437], [2.551, 1.055, 2.308], [4.957, 6.304, 8.273], [5.25, 4.161, 9.728], [6.446, 9.475, 4.569], [5.418, 6.001, 2.832], [10.188, 6.012, 8.229], [2.808, 8.709, 8.39], [7.981, 6.251, 1.172], [0.59, 3.612, 6.556], [0.314, 4.359, 3.528], [3.269, 3.183, 3.466], [9.864, 0.353, 2.666], [4.829, 0.895, 3.163], [3.593, 8.816, 1.192], [6.23, 1.807, 5.715], [2.225, 6.76, 9.748], [4.593, 1.569, 0.59], [8.641, 2.725, 4.949], [2.619, 6.67, 2.354], [0.303, 7.169, 3.049], [7.431, 7.161, 8.82], [0.38, 3.418, 9.009], [5.134, 9.051, 9.562], [9.402, 0.188, 5.572], [4.473, 6.574, 0.444], [8.674, 2.539, 7.411], [7.219, 9.874, 0.219], [7.409, 1.561, 2.83], [3.462, 7.359, 6.221], [8.301, 8.515, 2.752], [5.39, 3.439, 2.247], [4.035, 0.14, 5.773], [8.238, 4.74, 9.127], [9.762, 7.75, 0.067], [4.144, 8.135, 3.865], [0.892, 1.992, 4.537], [3.488, 5.34, 4.621], [1.054, 9.114, 1.254], [7.079, 2.497, 0.118]], "Ti": [[1.229, 7.289, 1.204], [6.48, 5.24, 8.771], [9.447, 5.45, 2.611], [7.045, 6.931, 2.51], [6.714, 8.88, 8.647], [5.151, 8.623, 5.415], [1.262, 0.817, 1.024], [3.708, 5.275, 9.587]], "Zr": [[1.794, 4.096, 4.947], [2.783, 1.061, 4.465], [8.998, 9.327, 1.027], [9.491, 2.342, 3.174], [2.339, 7.314, 4.369], [4.717, 5.552, 6.326], [2.174, 2.788, 7.948]]}}, "structure_relaxed_by_dft": {"cubic_cell_side_angstrom": 10.204, "positions_angstrom": {"Al": [[6.337, 0.956, 4.141], [9.248, 9.16, 6.817], [8.959, 6.32, 9.622], [9.923, 1.932, 6.066], [4.321, 7.328, 2.145], [3.698, 8.048, 9.752], [9.495, 4.332, 7.713], [6.974, 2.954, 1.784], [4.017, 2.214, 2.161], [1.649, 9.975, 8.172], [5.203, 0.956, 6.969], [0.912, 3.888, 0.365], [4.762, 4.461, 3.572], [5.338, 2.351, 9.397], [7.897, 6.421, 5.562], [7.213, 3.409, 5.94]], "Hf": [[9.765, 9.025, 4.05], [5.28, 9.949, 1.178], [1.694, 6.926, 7.583], [8.226, 1.487, 9.033]], "O": [[8.418, 3.866, 2.19], [1.077, 1.136, 7.183], [2.92, 2.671, 5.912], [2.901, 4.94, 7.71], [8.311, 4.955, 6.393], [5.922, 8.271, 2.012], [0.615, 2.587, 1.49], [6.166, 6.927, 5.763], [0.259, 5.452, 0.931], [5.82, 9.305, 7.113], [0.574, 8.694, 7.497], [4.096, 2.03, 8.072], [8.88, 7.888, 5.664], [5.859, 4.313, 4.966], [9.666, 0.77, 0.051], [1.994, 0.913, 9.548], [8.341, 9.777, 8.144], [2.642, 3.871, 10.17], [6.314, 1.216, 8.387], [8.101, 6.065, 3.83], [1.253, 6.145, 5.678], [6.132, 4.167, 7.36], [1.587, 9.26, 4.441], [2.544, 1.054, 2.312], [4.951, 6.301, 8.272], [5.236, 4.154, 9.718], [6.442, 9.454, 4.559], [5.401, 5.989, 2.827], [10.185, 6.0, 8.226], [2.816, 8.699, 8.376], [7.974, 6.256, 1.174], [0.584, 3.608, 6.551], [0.322, 4.359, 3.526], [3.26, 3.19, 3.459], [9.855, 0.336, 2.657], [4.822, 0.887, 3.164], [3.602, 8.814, 1.189], [6.227, 1.797, 5.708], [2.233, 6.755, 9.733], [4.576, 1.571, 0.589], [8.623, 2.729, 4.929], [2.62, 6.666, 2.34], [0.303, 7.177, 3.043], [7.431, 7.152, 8.804], [0.346, 3.396, 8.999], [5.138, 9.052, 9.551], [9.377, 0.196, 5.566], [4.482, 6.572, 0.438], [8.64, 2.541, 7.382], [7.214, 9.881, 0.221], [7.401, 1.548, 2.818], [3.463, 7.346, 6.213], [8.293, 8.507, 2.749], [5.384, 3.428, 2.256], [4.031, 0.125, 5.78], [8.226, 4.736, 9.123], [9.763, 7.738, 0.078], [4.143, 8.121, 3.859], [0.883, 1.988, 4.532], [3.483, 5.341, 4.611], [1.068, 9.112, 1.226], [7.064, 2.499, 0.118]], "Ti": [[1.226, 7.288, 1.193], [6.472, 5.231, 8.763], [9.439, 5.437, 2.614], [7.026, 6.921, 2.517], [6.705, 8.876, 8.634], [5.141, 8.605, 5.408], [1.276, 0.818, 1.011], [3.702, 5.277, 9.577]], "Zr": [[1.799, 4.083, 4.945], [2.761, 1.033, 4.468], [8.984, 9.323, 1.026], [9.486, 2.331, 3.163], [2.332, 7.298, 4.351], [4.704, 5.531, 6.326], [2.166, 2.789, 7.952]]}}, "run_times": ["melt and quench on the learned potential PET-MAD-S 1.6 (with VASP's single points, to correct its pressure), 6 runs (97 to 100 atoms): 5,589 to 8,372 s each on 4 vCPUs (AMD EPYC).", "r²SCAN+rVV10 relaxation in VASP, 6 runs (97 to 100 atoms): 415 to 787 s each on 16 vCPUs (AMD EPYC, Intel Xeon).", "r²SCAN response to a field in VASP, 4 runs (97 to 100 atoms): 1,367 to 3,340 s each on 16 vCPUs (AMD EPYC).", "r²SCAN+rVV10 force constants in VASP, 4 runs (97 to 100 atoms): 485 to 830 s each on 16 vCPUs (AMD EPYC, Intel Xeon).", "r²SCAN+rVV10 elastic constants in VASP, 6 runs (97 to 100 atoms): 927 to 1,631 s each on 16 vCPUs (AMD EPYC, Intel Xeon).", "HSE06 levels in VASP, 4 runs (97 to 100 atoms): 181 to 382 s each on 16 vCPUs (AMD EPYC, Intel Xeon).", "r²SCAN optical spectrum in VASP, 4 runs (97 to 100 atoms): 880 to 1,158 s each on 16 vCPUs (AMD EPYC)."]}